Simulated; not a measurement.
{"formula": "Y2Au2GeSi", "space_group": "P-6m2", "property": "Bader charges", "method": {"name": "r²SCAN, with Bader's analysis of the density", "program": "our DFT code", "known_error": "In our tests on over 100 crystals, our DFT code's and VASP's mean charges of an element differed by 0.01 e in the median, and by about 0.3 e at most, in perchlorates, where our DFT code's match a calculation with all the electrons."}, "notes": ["Sites are numbered by element in the order of the structure's list, and are given only where an element's atoms differ by 0.05 e or more.", "A Bader charge is not an oxidation state: in a salt it's usually smaller, and in an alloy it also counts how the atoms share the space.", "Our own script averages the atoms' charges, and gives any maximum of the density on a bond between two like atoms of a non-metal or metalloid to those atoms.", "Electrons between the atoms, as in an electride, count as an atom's unless the density has a maximum there.", "The values leave out spin–orbit coupling."], "values": {"mean_charges_e": {"Y": 1.82, "Au": -1.4, "Ge": -0.53, "Si": -0.32}, "charges_of_unlike_sites_e": {"Au1": -1.53, "Au2": -1.27}, "mean_basin_volumes_Å3": {"Y": 15.5, "Au": 26.5, "Ge": 21.5, "Si": 20.4}}, "structure": {"cell": {"a": 4.31, "c": 7.833}, "sites": [["Y", "2g", 0, 0, 0.2484], ["Au", "1c", "1/3", "2/3", 0], ["Au", "1f", "2/3", "1/3", 0.5], ["Ge", "1d", "1/3", "2/3", 0.5], ["Si", "1e", "2/3", "1/3", 0]], "relaxed_in": "r²SCAN", "starting_structure": "a calculated one from the Open Quantum Materials Database"}, "ground_state": {"method": "r²SCAN", "program": "our DFT code", "energy_above_hull_meV_per_atom": 18, "magnetic_order": "none"}, "run_times": {"this_property": ["Our DFT code, r²SCAN single point with Bader charges (6 atoms, 1,008 k-points): 16 s on 4 vCPUs (AMD EPYC)."]}}